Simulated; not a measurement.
{"formula": "Sn2OF2", "space_group": "C2/m", "property": "lattice thermal conductivity", "of": {"temperature_K": 300}, "method": {"name": "the phonons' Boltzmann equation with three-phonon, four-phonon and isotope scattering, and wave-like tunnelling between branches, on forces from r²SCAN+rVV10", "program": "The DFT code, phono3py 4.13 and FourPhonon 1.3, with our own scripts for the force constants", "known_error": "In our tests near 300 K, some in PBEsol, crystals that were too anharmonic for this method or had imaginary modes came out at 0.3 to 4 times the measured value."}, "notes": ["An element's sites are numbered in the order in which the structure lists them.", "Wavevectors q are in the reciprocal axes of the conventional cell.", "The values leave out spin–orbit coupling.", "The remaining notes are on the crystal's structure and ground state.", "The gap in r²SCAN+rVV10 is typically 20 to 30% too narrow, by our tests."], "caution": "Some of these results are doubtful; see the notes after them.", "values": {"conductivity_W_per_m_K": null}, "structure": {"cell": {"a": 9.216, "b": 7.872, "c": 5.013, "beta": 97.35}, "sites": [["Sn", "4g", 0, 0.2083, 0], ["Sn", "4i", 0.288, 0, 0.4861], ["O", "4i", 0.1071, 0, 0.1987], ["F", "8j", 0.1768, 0.1816, 0.7046]], "relaxed_in": "r²SCAN+rVV10", "starting_structure": "a measured one from the Crystallography Open Database"}, "ground_state": {"method": "r²SCAN+rVV10", "program": "dft", "energy_above_hull_meV_per_atom": 12, "magnetic_order": "none"}, "notes_on_the_results": {"notes": ["The conductivity isn't settled, since at 300 K the calculated widths of its phonons are on average 8.2% of their frequencies, and we trust this perturbation theory only up to 8%. The fitted force constants give no imaginary phonon.", "Much of the heat would pass by tunnelling between modes, which this method overestimates in a crystal of weakly bound layers, chains or molecules. The solution itself came to 1.09 W/(m K), as a mean over directions. That and the figures below may be far off, and count as no values. In our tests, crystals that were too anharmonic mostly came out at 0.4 to 0.9 times their measured conductivities, but CuI at 4 times. The force constants were fitted to the forces in 142 randomly displaced supercells, with Born charges found by perturbation theory with r²SCAN.", "By direction, the solution came to 1.07 W/(m K) along a, 0.86 along b and 1.41 along c, and its principal values are 0.86, 0.91 and 1.50. The lowest lies along b. The lowest isn't settled, since much of it is tunnelling between modes, which this method overestimates across weakly bound layers or chains. The middle principal value, 0.91, may be too high, since 22% of it is tunnelling between modes, which this method overestimates across weakly bound chains or molecules.", "The heat capacity is 2.05 MJ/(m³ K). In displacements as large as classical thermal motion's, the cubic forces are 20% of the harmonic ones. The strongest bonds set that figure, which says little of a loosely held atom. Over all the modes, most of which carry little heat, the phonons' widths are on average 8.2% of their frequencies. Four-phonon collisions make 22% of the scattering of those that carry the heat.", "Half of the heat is carried by phonons below 35 cm⁻¹, and nine tenths below 368, in a spectrum that reaches 672 and whose widest gap runs from 451 to 487. Half is carried by free paths of over 7.5 nm, in modes that hold 1.4% of the heat capacity. Half is carried by phonons that are faster than 1.7 km/s, and half by those that live longer than 4.8 ps. These medians follow whichever modes still carry the heat, so more scattering can raise them.", "By frequency, in steps of 100 cm⁻¹ from zero, the shares of the heat are 75, 8, 4, 5, 1 and 6%, with 1% above 600. By branch, counted from the lowest at each wavevector, the first 6 carry 21, 23, 23, 3, 2 and 1%, and the other 24 together 26%.", "These are the 8 modes with the largest shares of the heat on this mesh of 1,078 wavevectors, each with its number of equivalent wavevectors, its frequency, speed and lifetime, and their joint share: branch 3 at q = (0, 0, 1/11), ×2, 19 cm⁻¹, 3.1 km/s, 24 ps, 2.3%; branch 1 at q = (0, 0, 1/11), ×2, 12 cm⁻¹, 1.9 km/s, 50 ps, 1.8%; branch 2 at q = (1/7, 0, −1/11), ×2, 14 cm⁻¹, 1.9 km/s, 52 ps, 1.6%; branch 2 at q = (0, 1/7, 0), ×2, 12 cm⁻¹, 1.9 km/s, 43 ps, 1.6%; branch 3 at q = (1/7, 0, 0), ×2, 17 cm⁻¹, 3.4 km/s, 16 ps, 1.6%; branch 3 at q = (0, 1/7, 1/11), ×4, 24 cm⁻¹, 2.8 km/s, 12 ps, 1.6%; branch 3 at q = (1/7, 1/7, 0), ×4, 21 cm⁻¹, 2.6 km/s, 12 ps, 1.4%; branch 2 at q = (0, 1/7, 1/11), ×4, 16 cm⁻¹, 1.8 km/s, 22 ps, 1.2%. The modes nearest Γ also stand for the longer waves that the mesh misses, so their shares, and those of the lowest frequencies, depend on the mesh. The four-phonon rates are sampled at random, so the lifetime and share of a mode that is scattered mostly that way can be far off.", "It would be 23% higher without four-phonon scattering, the same with one isotope of each element, and 1% lower by relaxation times, which treat every collision as resisting the flow. Tunnelling between modes gives 26% of it, or 0.28 W/(m K), which is left out of the shares of the heat above. Our own correction for the longest sound waves, which phono3py's mesh samples poorly, gives 8% of the conductivity. In grains of 100 nm, whose walls scatter every phonon, it is 0.97 W/(m K), or 89% as much. Of the heat in those grains, tunnelling aside, half is carried below 40 cm⁻¹ and nine tenths below 388, and the lowest three branches carry 62%. Tunnelling isn't calculated again for the mean values without four-phonon scattering, with one isotope of each element and in grains, but is held at 0.28 W/(m K).", "By the fitted force constants, the lowest optical mode at Γ is 45 cm⁻¹, with 90% of its kinetic energy on Sn (54% on Sn1 and 37% on Sn2); and the lowest mode of the waves that double the cell, at the zone-boundary point q = (1, 0, 0), is 24 cm⁻¹, with 78% of its kinetic energy on Sn (66% on Sn2 and 12% on Sn1) and 22% on F. Under 40 cm⁻¹ the fit can be off by tens of cm⁻¹, and can hide a weak instability.", "At 300 K its phonons are strongly damped. Heat then also shifts their frequencies, which is left out, and can change the value by a third or more.", "A separate calculation of its harmonic spectrum, by frozen waves, found no imaginary mode at its own wavevectors.", "The remaining notes are on the crystal's structure and ground state.", "Learned potentials relaxed some other structures of this formula and put them higher, and DFT didn't calculate them, so one may still be lower."]}, "run_times": {"this_property": ["Drawing of randomly displaced supercells: 2 s on 4 vCPUs (Intel Xeon).", "r²SCAN+rVV10 single point, 82 runs: from 7 s (50 atoms, 4 k-points) to 26 s (50 atoms, 2×2×2 k-mesh) on 16 vCPUs (AMD EPYC), summing to 14 min.", "r²SCAN+rVV10 single point, 64 runs: from 6 s (30 atoms, 4 k-points) to 20 s (30 atoms, 2×2×2 k-mesh) on 4 vCPUs (AMD EPYC), summing to 14 min.", "r²SCAN DFPT permittivity and Born charges with their ground state (10 atoms, 90 k-points, further k-points of its own for the field's response): 19 s on 16 vCPUs (AMD EPYC).", "phono3py and FourPhonon, phonon Boltzmann transport with three-phonon scattering and randomly sampled four-phonon processes, after a fit of force constants to given forces (10 atoms, 1,078 three-phonon q-points): 6.5 min on 16 vCPUs (AMD EPYC).", "Together these used 6.6 vCPU-hours."]}}